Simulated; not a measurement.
{"formula": "NaSrFeH6", "space_group": "F-43m", "property": "refractive index and optical absorption", "method": {"name": "r²SCAN by independent particles, moved to HSE06's gap, without excitons, local fields, phonons or spin–orbit coupling", "program": "dft", "known_error": "We have no test on magnets, and in our tests on 54 other crystals with direct gaps over 1.2 eV, it missed the refractive index measured below the gap by 3% on average."}, "notes": ["HSE06 can open a false gap in a magnetic chalcogenide, pnictide or intermetallic compound of V, Cr, Fe, Co or Ni that is really a metal, or make a real gap far too wide: in one of our tests three times the measured one.", "The onsets share the error of HSE06's gap. In our tests on 44 magnetic insulators of 3d metals, HSE06 missed the measured gap, mostly an edge of absorption, by 0.7 eV on average, and was usually too wide.", "The remaining notes are on the crystal's structure and ground state.", "r²SCAN can choose the wrong magnetic order, or give one to a crystal that really has none.", "r²SCAN puts the magnetic metals Cr, Fe and Co too low in energy beside many of their compounds, so this crystal's energy above the hull may be too high."], "caution": "Some of these results are doubtful; see the notes after them.", "structure": {"cell": {"a": 7.309}, "sites": [["Na", "4a", 0, 0, 0], ["Sr", "4b", 0.5, 0.5, 0.5], ["Fe", "4c", 0.25, 0.25, 0.25], ["H", "24g", 0.0327, 0.25, 0.25]], "relaxed_in": "r²SCAN", "starting_structure": "a calculated one, made by putting other elements into a structure from the Materials Project or the Crystallography Open Database and relaxing it with the learned potential PET-OMat"}, "values": {"refractive_index_at_long_wavelengths": 1.79, "electronic_permittivity": 3.21, "refractive_index_at_589_nm": 1.82, "abbe_number": 34, "onset_of_direct_absorption_at_1_per_μm_eV": 4.29, "onset_above_band_gap_eV": 0.91, "onset_of_direct_absorption_at_10_per_μm_eV": 5.64, "direct_absorption_at_589_nm_per_μm": 0, "efficiency_of_an_ideal_solar_cell_0.5_μm_thick_by_direct_absorption_percent": 0.6}, "ground_state": {"method": "r²SCAN", "program": "dft", "energy_above_hull_meV_per_atom": 29, "magnetic_order": "antiferromagnetic"}, "notes_on_the_results": {"notes": ["Every transition is moved up by 2.32 eV, which makes the least direct gap 3.38 eV, as in HSE06. That is also its band gap, to within 0.02 eV.", "The transition across r²SCAN's least direct gap is forbidden or nearly so: its Kane energy 2|p|²/m is under 0.01 eV. No transition at that point up to 3.0 eV higher has a mean Kane energy of 1 eV.", "Direct absorption that is under 1 per μm, but can still matter in a thick piece, begins at the least direct gap of 3.38 eV.", "The polarisations' onsets lie close together: their spread, from where one reaches 1 per μm to where all do, is 0.01 eV.", "Up to 10 eV, the mean ε₂, smoothed by 0.1 eV, has peaks of 1.3 at 5.7 eV and 6.6 at 7.7 eV.", "The shift exceeds the gap that it corrects, so the strength of the absorption near the edge is uncertain. Where that absorption is strong, the index is uncertain too, even at long wavelengths. In a magnet one shift for all transitions is crude, and those within an ion's own shell, which colour many such crystals, are missing. Its magnetic order, with its orbitals, has less symmetry than the given structure, and so adds to any difference between polarisations. Domains, or warmth, would average that part out.", "The order of its spins splits polarisations that the given structure makes alike, so the spread of the onsets is unsure, and the birefringence may owe something to that order.", "The remaining notes are on the crystal's structure and ground state.", "In its magnetic order, a distortion strains the crystal by up to 2.0% and shifts atoms by up to 0.04 Å, which is averaged out in the structure that is given.", "Without a U, the gap in r²SCAN of a compound with moments on an open d shell can be several times too narrow."]}, "run_times": {"this_property": ["HSE06 single point (18 atoms, 32 k-points, spin-polarised): 26 s on 16 vCPUs (Intel Xeon).", "r²SCAN single point with independent-particle optics (18 atoms, 192 k-points, 48-point k-mesh for the optics, 108 bands, k·p interpolation between the k-points, spin-polarised): 3.5 min on 4 vCPUs (Intel Xeon).", "r²SCAN single point with independent-particle optics (18 atoms, 192 k-points, 1 k-point for the optics, 43 empty bands, spin-polarised): 73 s on 4 vCPUs (Intel Xeon).", "Together these used 26 vCPU-minutes."]}}